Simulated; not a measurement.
{"formula": "K2SeBr6", "space_group": "P4/mnc", "property": "point defect", "of": {"defect": "interstitial Li"}, "method": {"name": "r²SCAN+rVV10 supercell at one k-point, searched from several starting structures in PBEsol, corrected for its size, and set against HSE06's band edges", "program": "VASP 6.6.1, with our DFT code for the band edges and the permittivity, and pydefect 0.10.1 for the correction"}, "notes": ["Charges from +1 to −1 were calculated, in a supercell of 54 atoms whose images lie 10.1 Å apart. There, at one mean-value k-point, away from Γ, VASP relaxed six defect structures with PBEsol, and then, with r²SCAN+rVV10, the best at each charge that the defect held. A relaxation stops, often at its first step in the second functional, once it is predicted to gain under 4 meV more in the first or 8 meV in the second, and that gain is counted. One that runs out of steps may have up to 50 meV left. The size correction (after Kumagai and Oba) uses a static permittivity of 7.9 to 10.6 by axis.", "Only its likeliest places were calculated, so a lower one may have been missed. Only the nearest neighbours are listed, so longer bonds may be left out.", "The remaining notes are on the crystal's structure and ground state.", "The gap of a halide in r²SCAN+rVV10 is typically 25 to 35% too narrow, by our tests."], "caution": "Some of these results are doubtful; see the notes after them.", "structure": {"cell": {"a": 7.163, "c": 10.763}, "sites": [["K", "4d", 0, 0.5, 0.25], ["Se", "2a", 0, 0, 0], ["Br", "4e", 0, 0, 0.2403], ["Br", "8h", 0.2053, 0.2957, 0]], "relaxed_in": "r²SCAN+rVV10", "starting_structure": "a calculated one from the Materials Cloud three-dimensional crystals database, as copied in the data set Massive Atomic Diversity"}, "values": {"stable_charges": null, "transition_levels": null, "formation_energy_with_fermi_level_at_valence_band_top_eV": null, "formation_energy_with_fermi_level_in_mid_gap_eV": null}, "ground_state": {"method": "r²SCAN+rVV10", "program": "our DFT code", "energy_above_hull_meV_per_atom": 0, "magnetic_order": "none"}, "notes_on_the_results": {"notes": ["The band edges are HSE06's, by our DFT code, 2.5 eV apart. Aligned by the mean electrostatic potential, HSE06's valence-band top lies 0.24 eV below r²SCAN+rVV10's, and its conduction-band bottom 0.23 eV above r²SCAN+rVV10's, whose gap is 2.01 eV with the supercell's settings. Unless it is said below, a deep level stays put while those edges move, so its depth changes by that edge's shift.", "The defect's levels aren't settled, since at a charge of −1 the whole cell rearranged. Started from the same rearrangement, the perfect supercell gains nothing that matters in PBEsol, so the rearrangement is the defect's own, and reaches too far for this cell.", "The study goes on without counting those runs of the defect, so none of the numbers below is settled. That leaves no calculated state at a charge of −1, though one there may be stable. It may lie far lower, so any formation energy below may be far too high, and any charge beyond those that were calculated is a guess. As the Fermi level rises through the gap, the defect's charge goes from +1 to 0. (+1/0) lies 1.48 eV above the valence-band top and 0.99 eV below the conduction-band bottom: its electron traps itself on and around one Se (one with 6 Br neighbours). That comes from the closed shell's own orbital, counted from the band edge, which avoids the self-interaction that spreads such a carrier. This level moves with that edge, so HSE06's shift is no part of its depth. A missing state could only deepen the donor level.", "At a charge of +1, it has 6 Br at 2.57 to 2.83 Å. At a charge of 0 the defect has the trapped electron. 42% of its orbital is on one Se, with 41% in all on two Br nearby. The Se's 6 bonds to Br, of 2.52 to 2.67 Å, change by between −0.01 and +0.33 Å.", "Formation energy, not settled: 0.67 eV with the Fermi level in mid-gap (−0.56 eV at the valence-band top and 0.92 eV at the conduction-band bottom), with a chemical potential, counted from the element at 0 K, of −3.17 eV for Li, in equilibrium with elemental Se, solid KBr from the Materials Project and solid LiBr from the Materials Project. By these energies the crystal can't form from Br₂ at 1000 K and 1 bar (−1.08 eV for Br), so the growth that needs the least of that gas is taken, whether or not it is the best. Where the energy is below zero, the defect would form until it had moved the Fermi level.", "At a charge of 0 the defect can capture a hole from the valence-band top, which frees 1.48 eV. Its luminescence isn't settled, since its levels aren't, so these numbers are only for information. The atoms then move, by 5.9 amu^½ Å in mass-weighted distance, and give 0.84 eV to phonons, so the emission peaks at 0.64 eV. Of that relaxation, 0.20 eV is the correction for the cell's size, mostly for the ions' polarisation beyond it. The motion and its forces are only those within the cell. By the forces that set off that motion, the phonons' mean energy is 16 meV, and so the Huang–Rhys factor is 53. That makes the band 0.27 eV wide at half its height in the cold, and 0.50 eV at 300 K. The two states' parabolas cross 0.12 eV up, which is the classical barrier to capture without light. Any error in HSE06's gap passes into these energies.", "At a charge of −1 at least one starting structure didn't settle, or rearranged the whole cell, and is left out.", "These further numbers aren't settled. A state at a charge of −1 isn't counted, since the whole cell rearranged. If it is counted, then by r²SCAN+rVV10's own states, at +1, 0 and −1, without the trapped one, (0/−1) lies 0.45 eV below the conduction-band bottom.", "Another form of this crystal is 2 meV per atom lower, so this one may be unstable to a distortion that this supercell can't hold."], "on_the_method": {"known_error": "This sort of defect wasn't checked systematically, but donors' levels deeper than 0.1 eV were 0.4 eV from measured ones on average, and anion vacancies' 0.6 eV; formation energies were 0.5 eV off for Schottky and Frenkel pairs, nearly all in halides, and a like calculation of neutral oxygen vacancies was 0.8 eV off."}}, "run_times": {"this_property": ["Our DFT code, r²SCAN single point, 2 runs (18 atoms): 12 s (36 k-points) and 15 s (72 k-points) on 4 vCPUs (AMD EPYC).", "Our DFT code, r²SCAN single point with band energies (18 atoms, 36 k-points, bands at 30 k-points): 11 s on 16 vCPUs (AMD EPYC).", "Our DFT code, r²SCAN single point with band energies (18 atoms, 36 k-points, bands at 13 k-points): 17 s on 4 vCPUs (AMD EPYC).", "Our DFT code, HSE06 single point (18 atoms, 32 k-points): 50 s on 32 vCPUs (Intel Xeon).", "Our DFT code, r²SCAN single point with band energies (18 atoms, 32 k-points, bands at 4 k-points): 13 s on 4 vCPUs (Intel Xeon).", "Our DFT code, r²SCAN DFPT Γ-point phonons, permittivity and Born charges with their ground state (18 atoms, 36 k-points, further k-points of its own for the field's response): 88 s on 16 vCPUs (Intel Xeon).", "pydefect, finite-size charge corrections, 15 runs: 2 to 3 s each on 4 vCPUs (AMD EPYC), summing to 32 s.", "Its runs, timed or not, include those on the perfect crystal, and any on an element, but not those behind its hull of competing phases."]}}